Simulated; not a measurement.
{"property": "adsorption energy", "adsorbate": "H2S", "adsorbate_name": "hydrogen sulfide", "adsorbate_formula": "H2S", "surface": "Mo(110), with half a layer of O in threefold hollows (2×1)", "series": ["Adsorption of the hydrides of Si, P, S and Cl on Mo(110), with half a layer of O in threefold hollows (2×1), changing the element", "Adsorption of H2S and the thiols, RSH, on Mo(110), with half a layer of O in threefold hollows (2×1), changing the group R", "Adsorption of H2S on metals with adsorbed O, changing the metal, with its usual cover of O", "Adsorption of H2S on the metals, nitrides and oxides that meet in selective deposition, changing the surface"], "definition": "The energy of the slab with one adsorbate, less those of the relaxed clean slab and the free adsorbate, so that a negative one means binding. It has no zero-point, thermal or spin–orbit term.", "method": "Plane-wave PAW DFT, with a dipole correction and Gaussian smearing of 0.2 eV, extrapolated to none. r²SCAN+rVV10 relaxed the slabs at a cutoff of 570 eV with a Γ-centred 3×3 mesh. rev-vdW-DF2, vdW-DF2 and RPBE each relaxed the lowest structure and its references again, with no search of its own (so a looser form may be lower in it) and with the slab scaled to its own lattice, at 510 eV (570 for vdW-DF2). The free adsorbate is in a box, at Γ with 0.01 eV of smearing. The DFT code's cutoffs are the middle of a smooth edge, and its single points have its search for lower electronic states. The slab's runs have no spin.", "slab": "The slab was cut from the bulk crystal, with 4 atomic layers. The lowest 2 are held at the bulk's places. Its cell has 64 Mo and 8 O, and one adsorbate on one side, which is 0.89 per nm².", "search": "The learned potential PET-MAD with D3 and another learned potential proposed poses from 208 starts and 24 further moves. DFT took a few steps in 11 trials, and went on to relax 5. The search was for the whole molecule, and didn't look for its reactions, whose products may lie much lower. Starts were put in contact, so a barrier may lie between the gas and a structure here.", "known_errors": "This sort of face wasn't checked against measurements. On others r²SCAN+rVV10 mostly bound small adsorbates too strongly, with mean errors of 23% for atoms, radicals and CO on bare metals, 31% for other molecules there and 41% on bare conducting compounds. Against the RPA on its own structures, on Cu, Ru, Mo and TiN, r²SCAN+rVV10 bound molecules more strongly by 0.42 eV on average (44%, in 38 cases), and atoms and radicals by 0.45 eV (12%, in 17). rev-vdW-DF2 did so by 21% and 13%. In 70 random cases, two searches that were at least as thorough as this one differed by over 0.05 eV in five (by up to 1.2 eV, or about 50%), and in a sixth only one of them found a minimum with the molecule whole. So a lower structure is missed in a few per cent or more. In 25 cases, 1.3 to 2 times the area moved the energy by 0.02 eV on average (1%), and 0.19 at most. On ten metallic faces two more held layers moved CO's and O's energies by 0.06 eV on average (2%), and by 0.13 at most.", "notes": ["The pattern of O is borrowed from W(110)."], "adsorption_energy_eV": {"r²SCAN+rVV10": -0.8, "rev-vdW-DF2": -0.74, "vdW-DF2": -0.49, "RPBE": -0.16}, "agreement": "The 4 functionals agree on the sign. They span 0.64 eV, or 80% of r²SCAN+rVV10's value.", "lower_product_from_another_start": {"about": "So in r²SCAN+rVV10 the whole adsorbate is at best metastable. The barrier to this wasn't calculated and may be high, and other products may lie lower.", "binding": "It is split into SH (bonded to the surface's Mo) and H (bonded to the surface's Mo). Within the adsorbate 1 S–H bond opened.", "energy_from_the_same_zero_eV": {"r²SCAN+rVV10": -1.94, "rev-vdW-DF2": -1.76, "vdW-DF2": -1.13, "RPBE": -1.04}}, "in_r²SCAN+rVV10": {"geometry": {"about": "A bond here is a distance within 0.4 Å of the sum of two covalent radii, or 0.3 Å with H.", "binding": "Its S is bonded to 1 Mo of the surface.", "bonds_to_the_surface": {"adsorbate S (which had bonds to 2 H) to surface Mo (which had 1 O among its neighbours)": {"ang": [2.63], "bond_index_ICOBI": [0.32]}}, "height_of_its_lowest_S_over_the_outermost_O_ang": 1.47, "its_most_changed_bonds_free_and_adsorbed_ang": {"S–H": [[1.341, 1.351], [1.341, 1.35]]}, "angles_free_and_adsorbed_deg": {"at its bonded S": [[91.9], [93.9]]}, "largest_move_in_the_slab_but_for_H_ang": {"Mo": 0.12}, "shortest_distance_to_its_periodic_images_ang": 9.56}, "parts_of_the_energy_eV": {"straining_the_slab": 0.14, "straining_the_adsorbate": 0.01, "joining_the_two_in_those_shapes": -0.95}, "rVV10's_term_within_the_whole_eV": -0.24, "bader_charges_e": {"net_on_the_adsorbate's_atoms": 0.12, "at_its_closest_bonds_before_and_after": {"adsorbate S (which had bonds to 2 H)": [0.06, 0.03], "surface Mo (which had 1 O among its neighbours)": [0.37, 0.45]}}, "dipole_of_the_free_adsorbate_debye": 1.01, "work_function_clean_and_covered_eV": [5.17, 4.58], "d_band_centre_of_the_clean_site_from_the_fermi_level_eV": {"Mo": -0.37}, "vibrations": {"about": "Harmonic and unscaled. The slab is fixed but for atoms bonded to the adsorbate (unless 6.5 or more times as heavy as their partner), so some modes are partly the slab's. The zero-point change is with all of it fixed. The adsorbed list has only modes with over 12% of their kinetic energy on the adsorbate. Modes against the surface are rough, and those under 100 cm⁻¹ aren't listed.", "free_per_cm": [2717, 2702, 1202], "adsorbed_per_cm": [2626, 2611, 1158, 611, 481, 205, 193, 161, 145, 131], "change_of_zero_point_energy_on_adsorption_eV": 0.08}, "other_relaxed_structures": [{"binding": "Its S is bonded to 2 Mo of the surface. It donates 1 hydrogen bond.", "closest_bonds": ["adsorbate S (which had bonds to 2 H) to surface Mo (which had 2 O among its neighbours), 2.78 Å", "adsorbate S (which had bonds to 2 H) to surface Mo (which had 1 O among its neighbours), 2.90 Å"], "energy_from_the_same_zero_eV": -0.7}], "structure": {"about": "In Å, from the slab's nearest atom, with z along the outward normal.", "cell_ang": [[10.891, 0.0, 0.0], [-3.63, 10.268, 0.0], [0.0, 0.0, 25.0]], "adsorbate": ["S 2.45 1.61 1.47", "H 1.11 1.51 1.64", "H 2.48 2.92 1.81"], "nearest_atoms_of_the_slab": ["O 0.00 0.00 0.00", "Mo 3.10 1.70 -1.07", "O -0.89 2.58 0.00", "O 4.64 2.62 0.03", "Mo 0.50 1.64 -1.15", "O 3.63 5.13 -0.01", "Mo 2.22 4.33 -1.22", "O 5.45 0.01 0.00", "Mo 1.42 -0.94 -1.13", "Mo 4.03 -0.82 -1.19"]}}, "as_the_other_functionals_relaxed_it": {"rev-vdW-DF2": {"lattice_longer_by_percent": 0.1, "bond_from_its_S_to_Mo_ang": 2.63}, "vdW-DF2": {"lattice_longer_by_percent": 2.7, "bond_from_its_S_to_Mo_ang": 2.84}, "RPBE": {"lattice_longer_by_percent": 1.0, "bond_from_its_S_to_Mo_ang": 2.74}}, "orbital_levels_from_the_vacuum_eV": {"about": "An empty level within 1.2 eV of the vacuum is left out.", "r²SCAN+rVV10": {"free_adsorbate": {"highest_filled": -6.54}}}, "runs_below": "They are those on the slab with its adsorbate, and any that ran out of memory. The references' had like inputs, and are left out with their warnings. The first steps were stopped after six on purpose, which the DFT code can call a failure.", "run_times": ["relaxations with a learned potential, and not DFT (75 atoms): 13 s on one shared H100.", "search for poses with the learned potential PET-MAD-S 1.6.0 and D3 (75 atoms): 576 s on 16 vCPUs (AMD EPYC).", "r²SCAN+rVV10 first steps from several poses in the DFT code, 4 runs (75 atoms): 409 to 1,652 s each on 8 vCPUs (AMD EPYC).", "r²SCAN+rVV10 relaxation, 4 runs (75 atoms): 159 to 509 s each on 8 vCPUs (AMD EPYC).", "r²SCAN+rVV10 forces at displaced structures, for vibrations, in the DFT code (75 atoms): 3,356 s on 8 vCPUs (AMD EPYC).", "run in the DFT code that needed more memory, 2 runs: 453 to 670 s each on 8 vCPUs (AMD EPYC).", "r²SCAN+rVV10 single point (75 atoms): 470 s on 16 vCPUs (AMD EPYC).", "r²SCAN+rVV10 single point, 3 runs (75 atoms): 441 to 521 s each on 8 vCPUs (AMD EPYC).", "rev-vdW-DF2 relaxation, 2 runs (75 atoms): 290 to 316 s each on 8 vCPUs (AMD EPYC).", "rev-vdW-DF2 single point, 2 runs (75 atoms): 130 to 311 s each on 8 vCPUs (AMD EPYC, Intel Xeon).", "vdW-DF2 relaxation, 2 runs (75 atoms): 505 to 665 s each on 8 vCPUs (AMD EPYC).", "vdW-DF2 single point, 2 runs (75 atoms): 137 to 138 s each on 8 vCPUs (AMD EPYC).", "RPBE relaxation, 2 runs (75 atoms): 365 to 514 s each on 8 vCPUs (AMD EPYC).", "RPBE single point, 2 runs (75 atoms): 105 to 126 s each on 8 vCPUs (AMD EPYC)."]}